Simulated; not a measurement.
{"material": "amorphous Sc₁O₁.₂₉N₀.₁₄ on Si", "family": "amorphous insulators on silicon, germanium and other cubic channels", "design": {"channel": "Si", "host": "Sc", "guest": null, "share": 0.3, "nitrogen": 0.1}, "what": "one periodic stack of amorphous Sc₁O₁.₂₉N₀.₁₄ and Si(001), with two interfaces", "formula": "Sc49N9O76Si88", "method": "A stack is periodic, with two abrupt interfaces on Si(001), and has no native oxide, interlayer, hydrogen or fixed charge. The insulator has just enough extra anions to take the electrons of the faces' cut bonds. The insulator was melted and quenched between the faces by the learned potential PET-MAD, with every mass set to 25 u, under restraints that keep the channel whole, its back bonds free of anions, the anions apart and the film unpolarised. Then r²SCAN relaxed it for up to about eight steps at one k-point, with the channel's inner planes held, and lined up the two sides by the potentials at their atoms. The insulator's edges are medians over 6 cells of the glass alone, which PET-MAD quenched and r²SCAN relaxed. They are from PBE0 with 1/ε∞ of exact exchange, in one snapshot of PET-MAD's zero-point and 300 K vibrations. The channel's edges are HSE06's at r²SCAN's lattice, with the valence edge raised as spin–orbit coupling raises r²SCAN's. The code is our DFT code, but for the channel's lattice and spin–orbit shift and the glass's ε∞, which are VASP's.", "check_against_measurements": {"summary": "This method failed its check, against internal photoemission from one group on 12 channels and photoemission from seven groups on silicon. Between channels, a change in the insulator's conduction edge over the channel's valence edge was 0.68 eV off (root mean square), where 0.5 was allowed and predicting no change gives 0.70. A change of insulator was 0.69 eV off for electrons, against 0.64, and 0.87 for holes, against 0.92. Without silica, both were about twice as far off as predicting no change. Against internal photoemission, the conduction edges of insulators other than silica lay 0.5 eV too low on silicon, on average, and 0.5 eV too high on germanium. Barriers for holes were 0.7 eV too high on average, and Al₂O₃'s and HfO₂'s on silicon 0.9 to 2.3 eV too high. Nine of the alloy channels weren't compared, SiGe among them. The channel's gap, which the barrier for electrons subtracts, is unchecked, as are the density, the permittivity and the bonds.", "properties": {}}, "caveats": ["The potential feels no long-range field, and it sets where the ions near the interface end up, and so the interface's dipole. Melting eight pairs again in r²SCAN moved their mean barriers by up to 0.7 eV, and the standard errors leave that out.", "A stack has a gap if r²SCAN gives it over 0.3 eV at its one k-point. The others are averaged in, and the mean is unsound if they are the majority.", "By our own rule, a cell is partly crystallised if its cations' strongest Bragg peak is over half a perfect crystal's. Glassy ones have 0.15 to 0.4 of it, and some lie between.", "The hybrid's gaps of these glasses can miss those of real films by about 2 eV either way. Silica's is 9.9 eV against a measured 8.9 (Afanas'ev and Stesmans, 2000)."], "against_photoemission": "This very pair wasn't compared. In the check's Sc₂O₃ on Si, the insulator's conduction edge over the channel's valence edge is 0.33 eV below one group's measured value, and the barrier for holes is 0.51 eV above what follows from that group's gap of the insulator. Nitrogen moves the valence edge, and this design may miss by another amount.", "this_stack": {"electron_barrier_ev": 1.641, "hole_barrier_ev": 2.297, "r2scan_gap_at_one_k_point_ev": 0.857}, "mean_of_all_stacks": {"electron_barrier_ev": 1.734, "hole_barrier_ev": 2.204, "percent_with_a_gap": 80.0}, "partly_crystallised": false, "strongest_bragg_peak_of_the_cations": 0.336, "mean_atom_of_the_channel_faces": {"bonds_to_insulator_anions": 1.938, "bonds_to_insulator_cations": 0.0, "bonds_along_the_face": 0.0, "share_with_under_four_bonds": 0.062}, "largest_force_left_ev_angstrom": 0.352, "quench_ps": 13.8, "structure_from_learned_potential": {"lattice_angstrom": [[10.88, 0.0, 0.0], [0.0, 10.88, 0.0], [0.0, 0.0, 30.186]], "sites_fractional": [["Si", 0.9778, 0.989, 0.4503], ["Si", 0.2668, 0.2798, 0.4554], ["Si", 0.0264, 0.5203, 0.4562], ["Si", 0.231, 0.7323, 0.448], ["Si", 0.5259, 0.0157, 0.4523], ["Si", 0.7315, 0.2344, 0.4561], ["Si", 0.4849, 0.4784, 0.4521], ["Si", 0.7812, 0.7694, 0.4578], ["Si", 0.1279, 0.3805, 0.4073], ["Si", 0.3724, 0.1249, 0.4112], ["Si", 0.1228, 0.8791, 0.4058], ["Si", 0.3774, 0.6219, 0.4067], ["Si", 0.625, 0.3712, 0.407], ["Si", 0.8703, 0.1296, 0.4069], ["Si", 0.632, 0.8692, 0.4094], ["Si", 0.877, 0.6228, 0.4104], ["Si", 0.0001, 0.2526, 0.3625], ["Si", 0.2515, 0.0026, 0.3622], ["Si", 0.9987, 0.7481, 0.3617], ["Si", 0.2517, 0.501, 0.3603], ["Si", 0.4981, 0.2473, 0.3621], ["Si", 0.7487, 0.0002, 0.3615], ["Si", 0.5018, 0.751, 0.3625], ["Si", 0.7512, 0.4998, 0.363], ["Si", 0.125, 0.125, 0.3154], ["Si", 0.375, 0.375, 0.3154], ["Si", 0.125, 0.625, 0.3154], ["Si", 0.375, 0.875, 0.3154], ["Si", 0.625, 0.125, 0.3154], ["Si", 0.875, 0.375, 0.3154], ["Si", 0.625, 0.625, 0.3154], ["Si", 0.875, 0.875, 0.3154], ["Si", 0.0, 0.0, 0.2703], ["Si", 0.25, 0.25, 0.2703], ["Si", 0.0, 0.5, 0.2703], ["Si", 0.25, 0.75, 0.2703], ["Si", 0.5, 0.0, 0.2703], ["Si", 0.75, 0.25, 0.2703], ["Si", 0.5, 0.5, 0.2703], ["Si", 0.75, 0.75, 0.2703], ["Si", 0.125, 0.375, 0.2253], ["Si", 0.375, 0.125, 0.2253], ["Si", 0.125, 0.875, 0.2253], ["Si", 0.375, 0.625, 0.2253], ["Si", 0.625, 0.375, 0.2253], ["Si", 0.875, 0.125, 0.2253], ["Si", 0.625, 0.875, 0.2253], ["Si", 0.875, 0.625, 0.2253], ["Si", 0.0, 0.25, 0.1802], ["Si", 0.25, 0.0, 0.1802], ["Si", 0.0, 0.75, 0.1802], ["Si", 0.25, 0.5, 0.1802], ["Si", 0.5, 0.25, 0.1802], ["Si", 0.75, 0.0, 0.1802], ["Si", 0.5, 0.75, 0.1802], ["Si", 0.75, 0.5, 0.1802], ["Si", 0.125, 0.125, 0.1352], ["Si", 0.375, 0.375, 0.1352], ["Si", 0.125, 0.625, 0.1352], ["Si", 0.375, 0.875, 0.1352], ["Si", 0.625, 0.125, 0.1352], ["Si", 0.875, 0.375, 0.1352], ["Si", 0.625, 0.625, 0.1352], ["Si", 0.875, 0.875, 0.1352], ["Si", 0.0038, 0.9958, 0.0879], ["Si", 0.2562, 0.2449, 0.0894], ["Si", 0.9989, 0.505, 0.0896], ["Si", 0.2477, 0.7508, 0.0909], ["Si", 0.4985, 1.0, 0.089], ["Si", 0.7518, 0.2503, 0.088], ["Si", 0.5059, 0.4957, 0.0889], ["Si", 0.7556, 0.7456, 0.0882], ["Si", 0.1292, 0.3736, 0.0484], ["Si", 0.3785, 0.1267, 0.0402], ["Si", 0.1321, 0.8729, 0.0416], ["Si", 0.3692, 0.6189, 0.0487], ["Si", 0.6404, 0.3851, 0.0401], ["Si", 0.8716, 0.1115, 0.0424], ["Si", 0.618, 0.8619, 0.046], ["Si", 0.8933, 0.6374, 0.0394], ["Si", 0.9721, 0.2793, 0.0114], ["Si", 0.2762, 0.9734, 0.9954], ["Si", 0.0429, 0.738, 0.9871], ["Si", 0.2286, 0.5169, 0.0024], ["Si", 0.5285, 0.2377, 0.9973], ["Si", 0.7208, 0.9986, 0.9997], ["Si", 0.4737, 0.7486, 0.0006], ["Si", 0.8055, 0.49, 0.9932], ["O", 0.3959, 0.5677, 0.811], ["O", 0.5431, 0.7871, 0.8416], ["O", 0.3811, 0.6066, 0.7274], ["O", 0.7645, 0.29, 0.6062], ["O", 0.1084, 0.8113, 0.8298], ["O", 0.7278, 0.5202, 0.5801], ["Sc", 0.4916, 0.7725, 0.6383], ["N", 0.9112, 0.3813, 0.9773], ["N", 0.7519, 0.1131, 0.8682], ["O", 0.8965, 0.591, 0.8148], ["Sc", 0.241, 0.682, 0.8277], ["O", 0.6139, 0.8723, 0.6785], ["O", 0.6879, 0.3353, 0.8009], ["O", 0.2773, 0.1448, 0.6514], ["Sc", 0.5497, 0.2095, 0.7889], ["Sc", 0.8733, 0.9115, 0.9047], ["Sc", 0.421, 0.9276, 0.8411], ["O", 0.9954, 0.4263, 0.6512], ["Sc", 0.1354, 0.393, 0.5479], ["O", 0.182, 0.581, 0.5696], ["O", 0.0911, 0.8588, 0.7398], ["O", 0.6295, 0.1213, 0.9906], ["Sc", 0.5354, 0.4525, 0.8342], ["O", 0.1644, 0.9094, 0.5556], ["N", 0.5118, 0.2803, 0.9435], ["Sc", 0.7726, 0.6943, 0.5703], ["O", 0.45, 0.3629, 0.7504], ["Sc", 0.0024, 0.9799, 0.6954], ["O", 0.7469, 0.0968, 0.6776], ["O", 0.0109, 0.4576, 0.5046], ["O", 0.7475, 0.7171, 0.5054], ["O", 0.6338, 0.5952, 0.7206], ["Sc", 0.8622, 0.2037, 0.5607], ["O", 0.9621, 0.7382, 0.5751], ["O", 0.5488, 0.0186, 0.8005], ["O", 0.5611, 0.0934, 0.6115], ["O", 0.554, 0.5151, 0.4969], ["Sc", 0.8935, 0.0726, 0.8195], ["O", 0.7587, 0.7704, 0.8827], ["O", 0.173, 0.2941, 0.9012], ["O", 0.1776, 0.554, 0.8753], ["Sc", 0.3634, 0.3215, 0.9022], ["Sc", 0.3693, 0.2216, 0.706], ["O", 0.5376, 0.1492, 0.7216], ["O", 0.0046, 0.8148, 0.9413], ["Sc", 0.787, 0.2979, 0.8593], ["O", 0.3161, 0.0822, 0.5665], ["O", 0.0258, 0.0607, 0.4939], ["Sc", 0.6432, 0.0004, 0.7279], ["O", 0.8673, 0.8725, 0.6701], ["Sc", 0.0484, 0.5058, 0.7108], ["O", 0.6732, 0.4417, 0.8826], ["O", 0.5105, 0.97, 0.898], ["O", 0.1767, 0.3368, 0.8048], ["O", 0.139, 0.5887, 0.7735], ["Sc", 0.3202, 0.6224, 0.9201], ["Sc", 0.1199, 0.2302, 0.7509], ["O", 0.4557, 0.2791, 0.8433], ["O", 0.2544, 0.0248, 0.8474], ["O", 0.0998, 0.9093, 0.6472], ["N", 0.2013, 0.3705, 0.7075], ["Sc", 0.0842, 0.4542, 0.9209], ["Sc", 0.7937, 0.5862, 0.8713], ["Sc", 0.6065, 0.1182, 0.543], ["Sc", 0.1966, 0.9649, 0.7834], ["Sc", 0.388, 0.2302, 0.6008], ["Sc", 0.2586, 0.5409, 0.6281], ["O", 0.247, 0.3652, 0.6037], ["O", 0.5175, 0.2786, 0.5555], ["Sc", 0.816, 0.4543, 0.6364], ["O", 0.0489, 0.2309, 0.5769], ["O", 0.269, 0.115, 0.7485], ["O", 0.7332, 0.3672, 0.6912], ["O", 0.2075, 0.2577, 0.5054], ["O", 0.4974, 0.9829, 0.5047], ["Sc", 0.6418, 0.4079, 0.5392], ["O", 0.8313, 0.6426, 0.645], ["O", 0.4717, 0.3225, 0.6564], ["N", 0.5014, 0.6736, 0.9518], ["N", 0.1392, 0.6184, 0.9713], ["O", 0.1406, 0.6437, 0.6712], ["Sc", 0.5753, 0.4788, 0.9395], ["Sc", 0.6238, 0.0997, 0.9171], ["Sc", 0.5197, 0.6868, 0.7771], ["O", 0.0622, 0.0885, 0.7917], ["O", 0.9336, 0.4591, 0.8829], ["O", 0.0138, 0.0282, 0.8803], ["Sc", 0.5948, 0.8089, 0.9128], ["O", 0.8923, 0.6478, 0.7322], ["Sc", 0.2675, 0.9597, 0.6297], ["O", 0.3823, 0.8667, 0.9895], ["O", 0.6503, 0.8033, 0.5988], ["O", 0.3725, 0.3829, 0.4653], ["O", 0.3046, 0.7793, 0.8834], ["Sc", 0.9767, 0.75, 0.7868], ["O", 0.116, 0.6442, 0.4701], ["O", 0.8855, 0.8777, 0.4658], ["O", 0.2828, 0.7809, 0.4954], ["O", 0.6692, 0.8217, 0.7596], ["O", 0.9538, 0.2613, 0.8353], ["N", 0.7315, 0.9451, 0.9474], ["Sc", 0.1602, 0.9106, 0.8925], ["Sc", 0.2931, 0.4576, 0.766], ["Sc", 0.6357, 0.2279, 0.6528], ["O", 0.6538, 0.5825, 0.8089], ["Sc", 0.1416, 0.0978, 0.5412], ["O", 0.7452, 0.5594, 0.9507], ["Sc", 0.687, 0.8895, 0.8196], ["O", 0.7699, 0.0495, 0.568], ["N", 0.7559, 0.2723, 0.5102], ["Sc", 0.7096, 0.9649, 0.6263], ["Sc", 0.3513, 0.9096, 0.5368], ["O", 0.3459, 0.8498, 0.6778], ["O", 0.291, 0.4496, 0.9588], ["Sc", 0.7752, 0.5124, 0.7629], ["O", 0.7859, 0.0928, 0.7637], ["Sc", 0.9909, 0.7476, 0.6399], ["Sc", 0.1168, 0.7329, 0.5391], ["Sc", 0.7518, 0.7366, 0.6981], ["Sc", 0.8424, 0.2272, 0.7202], ["O", 0.3336, 0.818, 0.7835], ["Sc", 0.2537, 0.7452, 0.7178], ["O", 0.2195, 0.0004, 0.9474], ["O", 0.4381, 0.4908, 0.8934], ["Sc", 0.1221, 0.1778, 0.8534], ["O", 0.4341, 0.5906, 0.6403], ["N", 0.0095, 0.1697, 0.6966], ["O", 0.3833, 0.842, 0.5938], ["O", 0.8726, 0.8864, 0.8166], ["Sc", 0.1142, 0.2741, 0.651], ["O", 0.6277, 0.1225, 0.4657], ["Sc", 0.4992, 0.4879, 0.6943], ["Sc", 0.0247, 0.4447, 0.8191], ["O", 0.9416, 0.3934, 0.7546]]}, "structure_after_r2scan": {"lattice_angstrom": [[10.88, 0.0, 0.0], [0.0, 10.88, 0.0], [0.0, 0.0, 30.186]], "sites_fractional": [["Si", 0.9641, 0.997, 0.4529], ["Si", 0.2631, 0.2815, 0.4527], ["Si", 0.0211, 0.5214, 0.453], ["Si", 0.2317, 0.7313, 0.4477], ["Si", 0.5138, 0.0174, 0.4496], ["Si", 0.721, 0.2327, 0.4515], ["Si", 0.4818, 0.4769, 0.4509], ["Si", 0.7717, 0.773, 0.4547], ["Si", 0.124, 0.3815, 0.4058], ["Si", 0.3656, 0.1268, 0.4088], ["Si", 0.1204, 0.8859, 0.4099], ["Si", 0.375, 0.6214, 0.4061], ["Si", 0.6197, 0.3734, 0.4047], ["Si", 0.8649, 0.1305, 0.4051], ["Si", 0.6241, 0.8719, 0.4081], ["Si", 0.8713, 0.6249, 0.4095], ["Si", 0.9989, 0.2512, 0.3615], ["Si", 0.2472, 0.0003, 0.3617], ["Si", 0.9994, 0.751, 0.3628], ["Si", 0.2509, 0.5001, 0.3595], ["Si", 0.496, 0.2467, 0.3607], ["Si", 0.746, 0.9985, 0.3604], ["Si", 0.4996, 0.7492, 0.3615], ["Si", 0.7497, 0.5001, 0.3618], ["Si", 0.125, 0.125, 0.3154], ["Si", 0.375, 0.375, 0.3154], ["Si", 0.125, 0.625, 0.3154], ["Si", 0.375, 0.875, 0.3154], ["Si", 0.625, 0.125, 0.3154], ["Si", 0.875, 0.375, 0.3154], ["Si", 0.625, 0.625, 0.3154], ["Si", 0.875, 0.875, 0.3154], ["Si", 0.0, 0.0, 0.2703], ["Si", 0.25, 0.25, 0.2703], ["Si", 0.0, 0.5, 0.2703], ["Si", 0.25, 0.75, 0.2703], ["Si", 0.5, 0.0, 0.2703], ["Si", 0.75, 0.25, 0.2703], ["Si", 0.5, 0.5, 0.2703], ["Si", 0.75, 0.75, 0.2703], ["Si", 0.125, 0.375, 0.2253], ["Si", 0.375, 0.125, 0.2253], ["Si", 0.125, 0.875, 0.2253], ["Si", 0.375, 0.625, 0.2253], ["Si", 0.625, 0.375, 0.2253], ["Si", 0.875, 0.125, 0.2253], ["Si", 0.625, 0.875, 0.2253], ["Si", 0.875, 0.625, 0.2253], ["Si", 0.0, 0.25, 0.1802], ["Si", 0.25, 0.0, 0.1802], ["Si", 0.0, 0.75, 0.1802], ["Si", 0.25, 0.5, 0.1802], ["Si", 0.5, 0.25, 0.1802], ["Si", 0.75, 0.0, 0.1802], ["Si", 0.5, 0.75, 0.1802], ["Si", 0.75, 0.5, 0.1802], ["Si", 0.125, 0.125, 0.1352], ["Si", 0.375, 0.375, 0.1352], ["Si", 0.125, 0.625, 0.1352], ["Si", 0.375, 0.875, 0.1352], ["Si", 0.625, 0.125, 0.1352], ["Si", 0.875, 0.375, 0.1352], ["Si", 0.625, 0.625, 0.1352], ["Si", 0.875, 0.875, 0.1352], ["Si", 0.0028, 0.9965, 0.0883], ["Si", 0.2563, 0.2447, 0.0896], ["Si", 0.9996, 0.5041, 0.09], ["Si", 0.2468, 0.7513, 0.091], ["Si", 0.4977, 0.0014, 0.0883], ["Si", 0.7508, 0.2512, 0.0885], ["Si", 0.5052, 0.4974, 0.0895], ["Si", 0.7544, 0.7478, 0.0878], ["Si", 0.1327, 0.3755, 0.0482], ["Si", 0.3771, 0.1293, 0.039], ["Si", 0.1305, 0.8746, 0.0419], ["Si", 0.369, 0.6193, 0.0489], ["Si", 0.6396, 0.388, 0.0409], ["Si", 0.8708, 0.1136, 0.0428], ["Si", 0.6192, 0.8663, 0.0442], ["Si", 0.8934, 0.6369, 0.0405], ["Si", 0.9721, 0.2821, 0.0126], ["Si", 0.2725, 0.9747, 0.9954], ["Si", 0.041, 0.7374, 0.9893], ["Si", 0.229, 0.5194, 0.0016], ["Si", 0.5259, 0.2476, 0.9978], ["Si", 0.7179, 0.011, 0.9984], ["Si", 0.47, 0.7526, 0.0015], ["Si", 0.8047, 0.4886, 0.9956], ["O", 0.3792, 0.5736, 0.8063], ["O", 0.5257, 0.7899, 0.8556], ["O", 0.3556, 0.6131, 0.7213], ["O", 0.7662, 0.299, 0.595], ["O", 0.0939, 0.8182, 0.8304], ["O", 0.725, 0.5313, 0.5755], ["Sc", 0.4741, 0.7711, 0.637], ["N", 0.9114, 0.3834, 0.9781], ["N", 0.7192, 0.1585, 0.8606], ["O", 0.8773, 0.6002, 0.8183], ["Sc", 0.23, 0.6892, 0.8271], ["O", 0.5944, 0.8818, 0.6762], ["O", 0.681, 0.3683, 0.7992], ["O", 0.269, 0.1515, 0.6531], ["Sc", 0.5839, 0.1916, 0.8027], ["Sc", 0.8727, 0.9091, 0.9072], ["Sc", 0.4189, 0.9349, 0.8467], ["O", 0.9885, 0.4304, 0.6465], ["Sc", 0.1244, 0.3924, 0.5465], ["O", 0.1632, 0.5805, 0.5682], ["O", 0.076, 0.8657, 0.7387], ["O", 0.6266, 0.1323, 0.9899], ["Sc", 0.5278, 0.4726, 0.8314], ["O", 0.1471, 0.9107, 0.5383], ["N", 0.5118, 0.2953, 0.9439], ["Sc", 0.7602, 0.7053, 0.5663], ["O", 0.4267, 0.3813, 0.7409], ["Sc", 0.9909, 0.9865, 0.6932], ["O", 0.7144, 0.1116, 0.6758], ["O", 0.005, 0.4594, 0.5017], ["O", 0.7303, 0.7243, 0.5021], ["O", 0.6131, 0.6018, 0.7137], ["Sc", 0.8601, 0.1914, 0.5503], ["O", 0.9501, 0.7464, 0.5715], ["O", 0.5603, 0.9967, 0.8083], ["O", 0.5436, 0.0849, 0.6074], ["O", 0.5539, 0.5084, 0.4955], ["Sc", 0.8659, 0.0817, 0.8183], ["O", 0.7546, 0.7756, 0.8853], ["O", 0.1734, 0.297, 0.8982], ["O", 0.1763, 0.5609, 0.8754], ["Sc", 0.3636, 0.3304, 0.9004], ["Sc", 0.3657, 0.2211, 0.7105], ["O", 0.5098, 0.1419, 0.7388], ["O", 0.995, 0.8094, 0.943], ["Sc", 0.7837, 0.3298, 0.8564], ["O", 0.2961, 0.0775, 0.5691], ["O", 0.9814, 0.0791, 0.4982], ["Sc", 0.6231, 0.0052, 0.7297], ["O", 0.8524, 0.8835, 0.6676], ["Sc", 0.0286, 0.5093, 0.7073], ["O", 0.6715, 0.4759, 0.8796], ["O", 0.4983, 0.9912, 0.903], ["O", 0.1626, 0.3464, 0.8015], ["O", 0.1181, 0.5987, 0.7737], ["Sc", 0.3178, 0.6324, 0.9197], ["Sc", 0.0958, 0.2354, 0.7504], ["O", 0.4626, 0.2894, 0.8437], ["O", 0.2416, 0.031, 0.847], ["O", 0.09, 0.9207, 0.6436], ["N", 0.1742, 0.3792, 0.7057], ["Sc", 0.0923, 0.4544, 0.9211], ["Sc", 0.8098, 0.5968, 0.8841], ["Sc", 0.5929, 0.1146, 0.5408], ["Sc", 0.1832, 0.9719, 0.7834], ["Sc", 0.373, 0.2311, 0.6013], ["Sc", 0.2389, 0.5434, 0.6268], ["O", 0.237, 0.3665, 0.602], ["O", 0.5192, 0.2793, 0.5601], ["Sc", 0.8118, 0.4612, 0.6297], ["O", 0.0411, 0.2323, 0.5729], ["O", 0.2397, 0.1177, 0.7459], ["O", 0.7154, 0.3738, 0.6795], ["O", 0.201, 0.254, 0.502], ["O", 0.4779, 0.9871, 0.5019], ["Sc", 0.6457, 0.4042, 0.5381], ["O", 0.8279, 0.6473, 0.6446], ["O", 0.4653, 0.3111, 0.6551], ["N", 0.5, 0.6793, 0.9524], ["N", 0.1403, 0.623, 0.9719], ["O", 0.1204, 0.6529, 0.669], ["Sc", 0.5735, 0.4938, 0.9378], ["Sc", 0.6166, 0.1219, 0.916], ["Sc", 0.4843, 0.6901, 0.7641], ["O", 0.0411, 0.0909, 0.792], ["O", 0.9389, 0.4623, 0.8841], ["O", 0.9957, 0.0339, 0.8806], ["Sc", 0.5891, 0.8274, 0.9168], ["O", 0.8689, 0.6657, 0.7343], ["Sc", 0.2632, 0.9698, 0.6329], ["O", 0.3784, 0.868, 0.9876], ["O", 0.6344, 0.8022, 0.5989], ["O", 0.3694, 0.3818, 0.4646], ["O", 0.29, 0.7879, 0.8833], ["Sc", 0.9646, 0.7568, 0.7864], ["O", 0.1106, 0.6453, 0.4669], ["O", 0.8774, 0.8787, 0.4648], ["O", 0.2897, 0.7624, 0.496], ["O", 0.6409, 0.8224, 0.7538], ["O", 0.9438, 0.2709, 0.8326], ["N", 0.7317, 0.9667, 0.9448], ["Sc", 0.1526, 0.9174, 0.8919], ["Sc", 0.2749, 0.4661, 0.7613], ["Sc", 0.6322, 0.2397, 0.6375], ["O", 0.625, 0.6176, 0.802], ["Sc", 0.1321, 0.0999, 0.5371], ["O", 0.7498, 0.5615, 0.9524], ["Sc", 0.6726, 0.8353, 0.8178], ["O", 0.7533, 0.0496, 0.5657], ["N", 0.7481, 0.2711, 0.5048], ["Sc", 0.6889, 0.9681, 0.626], ["Sc", 0.3361, 0.9055, 0.5359], ["O", 0.3347, 0.8546, 0.6788], ["O", 0.2851, 0.4535, 0.9563], ["Sc", 0.7591, 0.5332, 0.7661], ["O", 0.7582, 0.1213, 0.764], ["Sc", 0.9775, 0.7576, 0.6365], ["Sc", 0.1025, 0.7297, 0.5344], ["Sc", 0.7347, 0.7428, 0.695], ["Sc", 0.8159, 0.2406, 0.7153], ["O", 0.3195, 0.8185, 0.7811], ["Sc", 0.2292, 0.753, 0.7158], ["O", 0.2102, 0.0011, 0.9481], ["O", 0.434, 0.5019, 0.8917], ["Sc", 0.1046, 0.1808, 0.853], ["O", 0.4155, 0.5886, 0.6365], ["N", 0.9861, 0.1763, 0.6948], ["O", 0.357, 0.8394, 0.5942], ["O", 0.8496, 0.8938, 0.8125], ["Sc", 0.1018, 0.2774, 0.6507], ["O", 0.6177, 0.1218, 0.4626], ["Sc", 0.4886, 0.4831, 0.6887], ["Sc", 0.0163, 0.4557, 0.8168], ["O", 0.9215, 0.4079, 0.7523]]}, "definitions": "The barrier for holes is the channel's valence edge less the insulator's, and that for electrons is the insulator's conduction edge less the channel's. By our own rule, the glass's valence edge passes over one filled level for every 20 anions, which in oxides usually puts it 0.2 to 0.7 eV under the highest, and with nitrogen can put it further. Its conduction edge passes over up to as many empty levels that are spread over fewer than ten atoms.", "run_times": ["r²SCAN and HSE06 on the channel's crystal in our DFT code (8 atoms): 26 s on 16 vCPUs (Intel Xeon).", "melt, quench and vibrations of the glass with PET-MAD, 6 runs (107 atoms): 2,250 to 2,379 s each on 4 vCPUs (AMD EPYC).", "r²SCAN relaxation of the glass in our DFT code, 6 runs (107 atoms): 133 to 619 s each on 16 vCPUs (AMD EPYC, Intel Xeon).", "levels of the glass in our DFT code, once with HSE06 and twice with dielectric-dependent PBE0, 6 runs (107 atoms): 190 to 621 s each on 16 vCPUs (AMD EPYC, Intel Xeon).", "melt and quench of the insulator on the channel with PET-MAD, 10 runs (222 atoms): 523 to 1,394 s each on 16 vCPUs (AMD EPYC, Intel Xeon).", "r²SCAN relaxation of the stack in our DFT code, 10 runs (222 atoms): 98 to 248 s each on 16 vCPUs (AMD EPYC, Intel Xeon)."]}